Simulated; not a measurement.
{"conductor": "TiSi2 (C49)", "space_group": "Cmcm (63)", "shape": "a free-standing wire along [100]", "atoms_in_the_bare_cut's_repeat": "TiSi3", "nominal_diameter_nm_at_r²SCAN's_lattice": 0.45, "series": ["The wires of TiSi2 (C49) along [100]"], "about": "The ballistic conductance counts the channels that are open along the current, with the atoms at rest. It's the most that this perfect periodic structure could pass, with ideal contacts, and isn't a resistivity: a real line conducts far less once it's longer than a mean free path, and roughness can scatter its surface's states most.", "method": "Plane-wave PAW DFT in VASP, in r²SCAN, PBEsol and RPBE, at 450 eV, with the datasets Si and Ti_pv, about 11 Å of vacuum and no dipole correction. The structure is r²SCAN's, and in PBEsol and RPBE it's scaled evenly to that method's own bulk volume, without being relaxed again. The self-consistent run, which gives the work function, has a Gaussian smearing of 0.06 eV, and k-points that span 60 Å or more. In its fixed potential we took the bands and their slopes at 84 k-points in r²SCAN, on a mesh that is 7 times as fine near the Fermi level. Our own script then continued each level linearly across its cell of that mesh, found the chemical potential at 300 K, and averaged the number of open channels over the electrons' energies. The bulk's values are calculated likewise, along the same direction. The nominal diameter and cross-section are those of a cylinder that holds the conductor's atoms at the bulk's mean volume for an atom. The excess energy is at 0 K, over as much of the bulk crystal as its atoms make, with the rest as diamond Si. That is a lower bound, as the conductor may form a richer compound before it can stand beside that element. 1 fΩ m² is 10⁻¹⁵ Ω m², and one quantum is 77.5 µS.", "structure_found_by": "Of the round cuts of about this diameter through the crystal, we took the one that breaks the fewest bonds for its girth and keeps near the formula, by a count of bonds and not by DFT. It keeps r²SCAN's bulk lattice along its axis, in the shortest repeat. PBEsol relaxed all its atoms, both as cut and from a shaken start with no symmetry. The shaken one ended no lower, to within 4 meV, so r²SCAN then relaxed the other. Longer repeats and other packings weren't searched, so it needn't be the lowest form, and a real wire might reconstruct or break up. r²SCAN's relaxation has 0.1 eV of smearing, and k-points that span 80 Å or more. With those it also tried a start with parallel moments. The cell is 0.136 eV lower with moments, so it was relaxed again with them, and the other methods start from those. Each method's final run also started from larger moments, whose state is taken, with no further relaxation, if it's over 3 meV lower. r²SCAN was also searched again with its final run's settings, from parallel and mixed moments, and the lowest settled state is taken if it's over 3 meV lower, in that method alone and with no further relaxation. Another magnetic order may be lower still.", "tests": "Our sums gave free electrons' exact conductance within 1% in one, two and three dimensions, but they can miscount at a node or a small gap, usually upwards, unless the mesh there is very fine. Several metals' bulk conductances are within about 1% of those that a second code, our DFT code, gave by another method, and CoSi's and CuAl2's within 3%. A finer mesh moved most tested bulks' by at most about 1%. In six wires, of Cu, Ru, Mo, NiAl, CoSi and NbAs, a cutoff of 600 eV, 5 Å more vacuum or denser k-points in the self-consistent run moved r²SCAN's conductance by at most 1.3%, its excess energy by 0.2% and its work function by 0.09 eV (2%). Two other settings matter more. ", "lab_check": "The conductance hasn't been checked against measurements. The work functions missed our check, on 24 clean faces of ten elements, in films of 1.5 nm or more, against Derry, Kern and Worth's recommended values (as arXiv:1902.07811 quotes them). On average r²SCAN's were 0.28 eV (5.9%) off, PBEsol's 0.20 eV (4.2%) and RPBE's 0.41 eV (8.7%), mostly too low, where our mark was 5%. Their changes between faces were 38 to 43% off, against a mark of 35%, though about 89% had the right sign.", "doubts": ["Some of these results are doubtful; see the notes after them."], "results": {"r²SCAN": {"ballistic_conductance_along": {"[100]": {"in_quanta_of_2e2_over_h": 1.5, "per_area_of_the_cross_section_per_fOhm_m2": 0.722, "the_bulk's_per_fOhm_m2": 0.362, "over_the_bulk's": 1.99, "quanta_with_the_chemical_potential_shifted_by_eV": {"-0.2": 0.838, "-0.1": 1.19, "+0.1": 1.89, "+0.2": 2.26}, "percent_in_the_up_spin": 99, "conductivity_over_the_bulk's_if_all_states_had_one_lifetime": 1.93}}, "density_of_states_at_the_chemical_potential_per_eV_and_atom_of_the_conductor": 0.392, "the_bulk's_density_of_states": 0.249, "work_function_eV": 4.06, "excess_energy_eV_per_atom": 1.655, "excess_energy_per_nominal_surface_J_m2": 2.11, "moments_in_the_atoms'_spheres_muB": {"least": -0.05, "most": 1.46, "sum": 1.41}}, "PBEsol": {"lengths_scaled_by": 0.994, "ballistic_conductance_along": {"[100]": {"in_quanta_of_2e2_over_h": 1.73, "per_area_of_the_cross_section_per_fOhm_m2": 0.842, "the_bulk's_per_fOhm_m2": 0.378, "over_the_bulk's": 2.22, "quanta_with_the_chemical_potential_shifted_by_eV": {"-0.2": 1.55, "-0.1": 1.27, "+0.1": 2.42, "+0.2": 2.47}, "percent_in_the_up_spin": 46, "conductivity_over_the_bulk's_if_all_states_had_one_lifetime": 1.64}}, "density_of_states_at_the_chemical_potential_per_eV_and_atom_of_the_conductor": 0.716, "the_bulk's_density_of_states": 0.263, "work_function_eV": 4.06, "excess_energy_eV_per_atom": 1.779, "excess_energy_per_nominal_surface_J_m2": 2.3, "moments_in_the_atoms'_spheres_muB": {"least": -0.02, "most": 1.16, "sum": 1.11}}, "RPBE": {"lengths_scaled_by": 1.0098, "ballistic_conductance_along": {"[100]": {"in_quanta_of_2e2_over_h": 2.04, "per_area_of_the_cross_section_per_fOhm_m2": 0.963, "the_bulk's_per_fOhm_m2": 0.357, "over_the_bulk's": 2.7, "quanta_with_the_chemical_potential_shifted_by_eV": {"-0.2": 1.4, "-0.1": 0.87, "+0.1": 2.5, "+0.2": 2.67}, "percent_in_the_up_spin": 62, "conductivity_over_the_bulk's_if_all_states_had_one_lifetime": 2.09}}, "density_of_states_at_the_chemical_potential_per_eV_and_atom_of_the_conductor": 0.886, "the_bulk's_density_of_states": 0.27, "work_function_eV": 3.92, "excess_energy_eV_per_atom": 1.457, "excess_energy_per_nominal_surface_J_m2": 1.83, "moments_in_the_atoms'_spheres_muB": {"least": -0.03, "most": 1.28, "sum": 1.23}}}, "agreement_on_the_conductance_per_area": {"[100]": {"range_across_methods_as_percent_of_their_mean": 29, "it_is": "above the bulk's in every method"}}, "inside_the_wire": {"about": "In r²SCAN. The shares of the conductance along [100] weigh each state by its projections on the atoms' spheres, which favour d orbitals.", "a_bond_joins_atoms_of_the_ideal_cut_within_A": 3.1, "percent_of_the_bulk's_bonds_lost": 53, "mean_change_in_a_bond's_length_percent": 0.1, "widest_distance_across_between_nuclei_A": 3.3, "percent_of_atoms_that_lost_a_bond": 100, "percent_of_the_conductance_on_those": 100}, "structure_in_r²SCAN": {"repeat_A": [[3.5282, 0.0, 0.0]], "currents'_directions": {"[100]": [1.0, 0.0, 0.0]}, "atoms_A": [["Si", 1.764, 3.168, 6.138], ["Ti", 0.0, 4.114, 4.676], ["Si", 0.0, 2.56, 7.596], ["Si", 0.0, 4.858, 7.051]], "their_moments_muB": [-0.05, 1.46, -0.02, 0.01]}, "notes_on_the_results": {"doubts": ["An atom moved by 1.0 Å from the ideal cut, so this has partly rebuilt itself, and may no longer have the named faces or the crystal's packing.", "It has moments in r²SCAN, unlike the bulk in these runs. r²SCAN tends to overestimate a metal's moments, so they may be too large or spurious.", "In RPBE the conductance changes by over half within 0.1 eV of the chemical potential, so a small error in the levels would move it much."]}, "run_times": ["r²SCAN relaxation of a bulk crystal, in VASP, 4 runs (2 to 6 atoms): 14 to 441 s each on 16 vCPUs (AMD EPYC, Intel Xeon).", "r²SCAN bands of a bulk crystal, in VASP (6 atoms): 3,177 s on 32 vCPUs (Intel Xeon).", "PBEsol relaxation of a bulk crystal, in VASP, 4 runs (2 to 6 atoms): 5 to 194 s each on 16 vCPUs (AMD EPYC, Intel Xeon).", "PBEsol bands of a bulk crystal, in VASP (6 atoms): 1,319 s on 32 vCPUs (Intel Xeon).", "RPBE relaxation of a bulk crystal, in VASP, 4 runs (2 to 6 atoms): 10 to 260 s each on 16 vCPUs (AMD EPYC, Intel Xeon).", "RPBE bands of a bulk crystal, in VASP (6 atoms): 2,417 s on 32 vCPUs (AMD EPYC).", "PBEsol relaxation of a wire, in VASP, 2 runs (4 atoms): 35 to 72 s each on 16 vCPUs (AMD EPYC).", "r²SCAN relaxation of a wire, in VASP, 2 runs (4 atoms): 66 to 143 s each on 16 vCPUs (AMD EPYC, Intel Xeon).", "r²SCAN single point of a wire, in VASP, 3 runs (4 atoms): 99 to 155 s each on 16 vCPUs (AMD EPYC, Intel Xeon).", "r²SCAN relaxation of a wire, in VASP, which ended unfinished, 5 runs (4 atoms): 402 to 572 s each on 16 vCPUs (AMD EPYC, Intel Xeon).", "r²SCAN bands of a wire, in VASP (4 atoms): 794 s on 16 vCPUs (Intel Xeon).", "r²SCAN single point of a bulk crystal, in VASP, 2 runs (2 to 6 atoms): 27 to 264 s each on 16 vCPUs (AMD EPYC, Intel Xeon).", "PBEsol bands of a wire, in VASP (4 atoms): 150 s on 16 vCPUs (AMD EPYC).", "PBEsol single point of a wire, in VASP (4 atoms): 36 s on 16 vCPUs (AMD EPYC).", "PBEsol single point of a bulk crystal, in VASP, 2 runs (2 to 6 atoms): 9 to 149 s each on 16 vCPUs (Intel Xeon).", "RPBE bands of a wire, in VASP (4 atoms): 188 s on 16 vCPUs (AMD EPYC).", "RPBE single point of a wire, in VASP (4 atoms): 35 s on 16 vCPUs (AMD EPYC).", "RPBE single point of a bulk crystal, in VASP, 2 runs (2 to 6 atoms): 9 to 105 s each on 16 vCPUs (AMD EPYC, Intel Xeon)."]}